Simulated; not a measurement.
{"formula": "CaRh2Sn2", "space_group": "I4/mmm", "property": "plasma frequency and Fermi velocity", "method": {"name": "r²SCAN", "program": "The DFT code and BoltzTraP2 26.3.1", "known_error": "In our tests on 28 metals, its plasma frequencies missed the measured ones by 13% in the median and were mostly too high, most of all in the magnets Fe and FeSn, at 1.7 and 2.6 times the measured."}, "notes": ["BoltzTraP2 interpolated the bands from 180 irreducible k-points. The sums over the Fermi surface are at 300 K, without spin–orbit coupling. The plasma frequency is Drude's, unscreened. All electrons are taken to have one mean free path λ, which isn't calculated. Correlations that make electrons heavier are left out."], "caution": "The crystal's structure or ground state is in some doubt; see the notes after the results.", "values": {"plasma_frequency_eV": 4.1, "rms_fermi_velocity_1e5_m_per_s": 6.49, "resistivity_times_mean_free_path_1e-16_ohm_m2": 19.8, "lowest_plasma_frequency_eV": 3.61, "highest_plasma_frequency_eV": 4.94, "resistivity_times_mean_free_path_along_best_axis_1e-16_ohm_m2": 15.6, "resistivity_times_mean_free_path_along_worst_axis_1e-16_ohm_m2": 22.8}, "structure": {"cell": {"a": 4.369, "c": 11.359}, "sites": [["Ca", "2a", 0, 0, 0], ["Rh", "4d", 0, 0.5, 0.25], ["Sn", "4e", 0, 0, 0.3717]], "relaxed_in": "r²SCAN", "starting_structure": "a calculated one from the Open Quantum Materials Database"}, "ground_state": {"method": "r²SCAN", "program": "dft", "energy_above_hull_meV_per_atom": 21, "magnetic_order": "none"}, "notes_on_the_results": {"notes": ["The plasma frequency is 3.61 eV in the ab plane and 4.94 along c, with a root mean square of 4.10. On their own k-mesh, these sums have 0.33 states per eV and atom at the Fermi level.", "The resistivity times λ is 22.8 × 10⁻¹⁶ Ω m² in the ab plane and 15.6 along c, with a harmonic mean of 19.8.", "The remaining notes are on the crystal's structure and ground state.", "The crystal lies 21 meV per atom above another structure of this formula, one from Alexandria in space group P4/nmm."]}, "run_times": {"this_property": ["r²SCAN single point with band energies, 3 runs (5 atoms, 400 k-points): from 11 s (bands at 87 k-points) to 23 s (bands at 320 k-points) on 4 vCPUs (AMD EPYC), summing to 47 s.", "BoltzTraP2, band interpolation and Boltzmann transport, 2 runs (5 atoms, 5 bands): 6 s (87 irreducible k-points) and 6 s (180 irreducible k-points) on 4 vCPUs (Intel Xeon).", "Together these used 3.9 vCPU-minutes."]}}